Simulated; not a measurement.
{"formula": "Na2ErYS4", "space_group": "P2/m", "property": "effective masses", "method": {"name": "r²SCAN without spin–orbit coupling or phonons, as the bare bands' conductivity masses, averaged over each edge's carriers at 300 K", "program": "Our DFT code and BoltzTraP2 26.3.1", "known_error": "We have no test with 4f electrons in the core, and in our tests against HSE06 with spin–orbit coupling, r²SCAN's mean masses were 8% off for the electrons of 12 semiconductors and 13% off for the holes of nine, which were mostly too light."}, "notes": ["A carrier's mass is the harmonic mean over directions.", "The distance to the next band is the least at one k-point, among the states within 0.1 eV of the edge.", "Real 4f levels, which are left out, can lie within the gap, and then take the place of a band edge.", "Coordinates of k are in the reciprocal axes of the conventional cell.", "The remaining notes are on the crystal's structure and ground state.", "Er is calculated as trivalent, with its 4f electrons held in the core, so their moment and levels are left out. Its PAW file is pslibrary's, regenerated with an added f projector that was set by agreement with VASP.", "The gap in r²SCAN is usually too narrow, but the 4f levels that are left out, above all Pr's and Tb's, can really lie inside a wide gap, and make the real one narrower still."], "values": {"electron_mass_mₑ": 0.59, "electron_masses_by_direction_mₑ": {"at 5° from a": 0.52, "along b": 0.53, "at 5° from the normal to the ab plane": 0.77}, "electron_density_of_states_mass_mₑ": 1.1, "effective_density_of_conduction_states_at_300_K_per_cm3": 3e+19, "conduction_bottom_at": "zone-boundary point k = (0.5, 0.5, −0.5)", "distance_to_the_next_conduction_band_eV": 0.02, "hole_mass_mₑ": 1.0, "hole_masses_by_direction_mₑ": {"along a": 0.77, "along b": 0.77, "normal to the ab plane": 2.8}, "hole_density_of_states_mass_mₑ": 2.0, "effective_density_of_valence_states_at_300_K_per_cm3": 7.1e+19, "valence_top_at": "Γ", "distance_to_the_next_valence_band_eV": 0.0}, "structure": {"cell": {"a": 6.848, "b": 3.953, "c": 6.997, "beta": 109.03}, "sites": [["Na", "1a", 0, 0, 0], ["Na", "1e", 0.5, 0.5, 0], ["Er", "1f", 0, 0.5, 0.5], ["Y", "1g", 0.5, 0, 0.5], ["S", "2m", 0.2399, 0, 0.7268], ["S", "2n", 0.255, 0.5, 0.2721]], "relaxed_in": "r²SCAN", "starting_structure": "a calculated one from the Alexandria database"}, "ground_state": {"method": "r²SCAN", "program": "our DFT code", "energy_above_hull_meV_per_atom": 0, "magnetic_order_without_4f_moments": "none"}, "notes_on_the_results": {"notes": ["The conduction band comes within 0.02 eV of its bottom at Γ too.", "Two bands meet at the valence top, to within 5 meV."]}, "run_times": {"this_property": ["Our DFT code, r²SCAN single point with band energies (8 atoms, 54 k-points, bands at 91 k-points): 12 s on 4 vCPUs (Intel Xeon).", "Our DFT code, r²SCAN single point with band energies, 4 runs (8 atoms, 54 k-points): from 6 s (bands at 320 k-points) to 9 s (bands at 260 k-points) on 16 vCPUs (Intel Xeon), summing to 31 s.", "BoltzTraP2, band interpolation and Boltzmann transport (8 atoms, 5 bands, 599 irreducible k-points): 5 s on 4 vCPUs (AMD EPYC).", "Together these used 9.4 vCPU-minutes."]}}